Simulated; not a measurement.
{"formula": "Fe2VS4", "space_group": "Cm", "property": "effective masses", "method": {"name": "r²SCAN without spin–orbit coupling or phonons, as the bare bands' conductivity masses, averaged over each edge's carriers at 300 K", "program": "The DFT code and BoltzTraP2 26.3.1", "known_error": "We have no test on magnets, whose masses depend strongly on the functional."}, "notes": ["A carrier's mass is the harmonic mean over directions.", "The distance to the next band is the least at one k-point, among the states within 0.1 eV of the edge.", "The moments are held in their order, which a real crystal may have lost at 300 K. Another order, even of nearly the same energy, can halve or double a heavy mass.", "The remaining notes are on the crystal's structure and ground state.", "r²SCAN's large moments can open a gap in a chalcogenide or pnictide of Fe, Co or Ni that is really a metal, as FeSe is, though a real gap may also be over twice as wide.", "r²SCAN can choose the wrong magnetic order, or give one to a crystal that really has none."], "caution": "Some of these results are doubtful; see the notes after them.", "values": {"electron_mass_mₑ": 1.5, "electron_masses_by_direction_mₑ": {"along b": 0.56, "at 10° from the normal to the bc plane": 11, "at 10° from c": 15}, "electron_density_of_states_mass_mₑ": 3.9, "effective_density_of_conduction_states_at_300_K_per_cm3": 1.9e+20, "distance_to_the_next_conduction_band_of_its_spin_eV": 0.12, "hole_mass_mₑ": 2.0, "hole_masses_by_direction_mₑ": {"at 4° from c": 1.7, "at 4° from the normal to the bc plane": 1.9, "along b": 2.7}, "hole_density_of_states_mass_mₑ": 2.6, "effective_density_of_valence_states_at_300_K_per_cm3": 1.1e+20, "distance_to_the_next_valence_band_of_its_spin_eV": 0.01}, "structure": {"cell": {"a": 12.536, "b": 3.454, "c": 5.974, "beta": 116.49}, "sites": [["Fe", "2a", 0, 0, 0], ["Fe", "2a", 0.2631, 0, 0.3152], ["V", "2a", 0.5137, 0, 0.5993], ["S", "2a", 0.1422, 0, 0.8535], ["S", "2a", 0.3743, 0, 0.7607], ["S", "2a", 0.6235, 0, 0.3295], ["S", "2a", 0.8946, 0, 0.2851]], "relaxed_in": "r²SCAN", "starting_structure": "a calculated one from the Alexandria database"}, "ground_state": {"method": "r²SCAN", "program": "dft", "energy_above_hull_meV_per_atom": 47, "magnetic_order": "antiferromagnetic"}, "notes_on_the_results": {"notes": ["HSE06 puts a band edge in another valley, so the masses may differ from these.", "The gap of these bands, 0.14 eV, is well under HSE06's, 1.01, but HSE06 can overstate the gaps of such compounds, so either may be the nearer.", "The real crystal may be a metal, without these band edges.", "The magnetic cell is twice as large as the crystal's primitive cell. That folds the bands, so the next band can be the same one, brought from another wavevector.", "The remaining notes are on the crystal's structure and ground state.", "Against the structure on which the magnetic orders were first compared, the lowest one's relaxation strains the crystal by up to 1.9% and shifts atoms by up to 0.10 Å."]}, "run_times": {"this_property": ["r²SCAN single point with band energies, 6 runs (14 atoms, 480 k-points, spin-polarised): from 39 s (bands at 74 k-points) to 99 s (bands at 320 k-points) on 16 vCPUs (AMD EPYC), summing to 6.7 min.", "BoltzTraP2, band interpolation and Boltzmann transport (14 atoms, 14 bands, 587 irreducible k-points): 9 s on 4 vCPUs (Intel Xeon).", "Together these used 1.8 vCPU-hours."]}}